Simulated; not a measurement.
{"formula": "CsB3O5", "space_group": "P2_12_12_1", "property": "relaxed structure and ground state", "method": {"name": "optB88-vdW", "program": "VASP 6.6.1", "in_general": "The crystal is relaxed with density functional theory in VASP, a plane-wave PAW code, using optB88-vdW, a nonlocal van der Waals functional, with spin. DFT starts from a learned potential's guess (PET-MAD or PET-OMat) where that lies near the starting structure, and from the starting structure too where the guess goes far. A few collinear magnetic orders are tried wherever a moment survives, and the relaxation keeps the starting symmetry unless such an order lowers it. All this is at 0 K, for perfectly ordered crystals, without zero-point energy, spin–orbit coupling or a Hubbard U. VASP gives the energies, forces and stresses, and our own optimiser moves the atoms and the cell, with the stress corrected for the finite cutoff."}, "structure": {"cell": {"a": 6.191, "b": 8.524, "c": 9.172}, "sites": [["Cs", "4a", 0.0194, 0.2396, 0.128], ["B", "4a", 0.0301, 0.9238, 0.8072], ["B", "4a", 0.0822, 0.1467, 0.6483], ["B", "4a", 0.2275, 0.6282, 0.032], ["O", "4a", 0.0346, 0.7698, 0.7679], ["O", "4a", 0.0741, 0.5617, 0.9459], ["O", "4a", 0.1283, 0.4786, 0.5963], ["O", "4a", 0.1745, 0.0288, 0.7479], ["O", "4a", 0.2607, 0.2152, 0.5622]], "relaxed_in": "optB88-vdW", "starting_structure": "a measured one from the Crystallography Open Database", "before_relaxation": {"space_group": "P2_12_12_1", "cell": {"a": 6.213, "b": 8.521, "c": 9.17}, "sites": [["Cs", "4a", 0.0196, 0.2412, 0.1293], ["B", "4a", 0.0288, 0.9247, 0.8051], ["B", "4a", 0.0755, 0.149, 0.6477], ["B", "4a", 0.2342, 0.629, 0.0306], ["O", "4a", 0.0376, 0.772, 0.7672], ["O", "4a", 0.0857, 0.5656, 0.9435], ["O", "4a", 0.127, 0.4786, 0.5974], ["O", "4a", 0.1679, 0.0306, 0.7449], ["O", "4a", 0.248, 0.2147, 0.5589]]}}, "values": {"volume_Å3_per_atom": 13.45, "density_g_per_cm3": 3.37, "formation_energy_eV_per_atom": -2.611, "band_gap_eV": 5.53, "least_direct_gap_eV": 5.53, "magnetic_order": "none"}, "measured": ["Measured at an unlisted temperature: a = 6.213 Å, b = 8.521 Å and c = 9.170 Å (Krogh-Moe, Acta Crystallographica B, 1974; COD 2105428). The relaxed volume is 0.3% smaller. In the measured cell, the relaxed fractional coordinates put every atom within 0.09 Å of its measured place."], "notes_on_the_results": {"notes": ["Relaxed CsB₃O₅: space group P2_12_12_1, 36 atoms in the primitive cell, 13.45 Å³ per atom, 3.37 g/cm³", "Neighbours: Cs has 9 O at 3.05 to 3.66 Å [1 more O at 3.83 Å]. B1 and B3 have 3 O at 1.36 to 1.41 Å. B2 has 4 O (1 at 1.47, 1 at 1.48 and 2 at 1.49 Å). O1 has 2 B at 1.36 and 1.49 Å (122° apart) and 3 Cs (1 at 3.05 and 2 at 3.66 Å). O2 and O5 have 2 B at 1.36 to 1.49 Å (122 to 126° apart) and 1 Cs at 3.23 to 3.28 Å. O3 and O4 have 2 B at 1.38 to 1.47 Å (116 to 120° apart) and 2 Cs at 3.12 to 3.26 Å. The shortest Cs–B distance is 3.52 Å and Cs–Cs 3.89 Å.", "Formation energy: −2.611 eV per atom, from bcc Cs (space group Im-3m), α-rhombohedral B (space group R-3m) and O₂ molecules.", "Magnetism: no moments survive from a start with parallel spins.", "Band gap (optB88-vdW): 5.53 eV, direct, at Γ."]}, "run_times": {"this_calculation": ["The learned potential PET-MAD, first guess at the structure, which DFT may not use (36 atoms): 16 s on 4 vCPUs (Intel Xeon).", "VASP, optB88-vdW single point, 2 runs (36 atoms): 2.2 min (54 k-points) and 2.3 min (12 k-points, spin-polarised, light settings) on 32 vCPUs (AMD EPYC).", "The learned potential PET-OMat, finite-difference Hessian to precondition DFT's relaxation (36 atoms): 12 s on 4 vCPUs (Intel Xeon).", "VASP, optB88-vdW relaxation (36 atoms, 12 k-points, 3 steps): 4.8 min on 32 vCPUs (AMD EPYC).", "VASP, optB88-vdW single point with band energies (36 atoms, 24 k-points, bands at 61 k-points): 4.0 min on 32 vCPUs (AMD EPYC).", "Together these used 7.1 vCPU-hours."]}}